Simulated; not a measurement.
{"formula": "BaTh(PO4)2", "space_group": "C2", "property": "spin–orbit splittings at the band edges", "method": {"name": "r²SCAN with spin–orbit coupling", "program": "dft", "known_error": "In our tests on 11 semiconductors with no atom heavier than tellurium, r²SCAN's split-off energies were typically 5% under the measured ones (in Carrier and Wei, arXiv:cond-mat/0403409), while its gaps are usually too narrow, and its spin splittings have had only one test against measurement (Sakano et al., arXiv:1205.3005)."}, "notes": ["The bands, and so the gap, were made self-consistent with spin–orbit coupling, with no atom moved.", "Coordinates of k are in the reciprocal axes of the conventional cell.", "The remaining notes are on the crystal's structure and ground state.", "The gap in r²SCAN is typically 20 to 30% too narrow, by our tests."], "values": {"r²SCAN_gap_without_the_coupling_eV": 5.55, "r²SCAN_gap_with_the_coupling_eV": 5.47, "valence_top_at": "near k = (1, 0, −0.08)", "conduction_bottom_at": "near k = (0.25, 0.33, −0.25)", "valence_spin_splitting_meV": 16, "valence_spin_splitting_coefficient_α_eV_Å": 0.16, "conduction_spin_splitting_meV": 67}, "structure": {"cell": {"a": 7.874, "b": 5.171, "c": 8.612, "beta": 92.91}, "sites": [["Ba", "2a", 0, 0, 0], ["Th", "2b", 0, 0.0429, 0.5], ["P", "4c", 0.1057, 0.4784, 0.2662], ["O", "4c", 0.0523, 0.3013, 0.7248], ["O", "4c", 0.0582, 0.7629, 0.2957], ["O", "4c", 0.1822, 0.4473, 0.1099], ["O", "4c", 0.2207, 0.3823, 0.4087]], "relaxed_in": "r²SCAN", "starting_structure": "a calculated one from the Open Quantum Materials Database"}, "ground_state": {"method": "r²SCAN", "program": "dft", "energy_above_hull_meV_per_atom": 23, "magnetic_order": "none"}, "notes_on_the_results": {"notes": ["Without the coupling, neither edge is a threefold level that lies clear of the other bands, so no split-off energy is given.", "Spins at the valence edge: the band's two branches lie 16 meV apart. The edge lies 0.061 Å⁻¹ from the zone-boundary point k = (1, 0, 0), where time reversal makes them meet, and 5.1 meV higher than the band there. Near that point they part by 2αk, with a linear coefficient α of 0.16 eV Å roughly along [1 0 −2] and next to nothing across it. The spins keep mostly to one axis, roughly along [3 0 1]. Their component along it makes up 100% of their squared length, with each direction of k weighted by its splitting squared. Rashba's pattern makes up 44% of the spins' squared length, with the same weights.", "Spins at the conduction edge: the band's two branches lie 67 meV apart. The edge is a valley away from the k-points at which time reversal makes them meet, so it has no linear coefficient. Of such points the band comes nearest to the edge at the zone-boundary point k = (0.5, 0.5, 0), 34 meV higher, near which its branches part by 2αk, with α of 0.18 eV Å roughly along [1 3 1], 0.08 roughly along [3 −2 0], and next to nothing at right angles to both.", "The remaining notes are on the crystal's structure and ground state.", "The crystal lies 23 meV per atom above another structure of this formula, one from the Materials Project in space group C2/c."]}, "run_times": {"this_property": ["r²SCAN+SOC single point with band energies (12 atoms, 50 k-points, with a search for the band edges over many further k-points): 38 s on 16 vCPUs (Intel Xeon)."]}}